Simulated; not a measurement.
{"series": "Capture at the (0/-1) level of Y on a cation's site, in several hosts", "what_changes": "the host", "about": "These values are gathered from the members' own records, and the series may have further members that aren't given here. A pair of members is compared in the methods that have both. The methods disagree on it if two put it in opposite orders, each by more than any stated margin, and it's otherwise too close to tell if one is within that margin. Signs are counted likewise. A percentage is null where the mean size is within the margin. Agreement between methods doesn't show that they're right.", "quantities": [{"quantity": "the level above the valence band, in eV", "methods_and_checks": ["DFT, in supercells of 120 to 224 sites, with the screened hybrid HSE06, r²SCAN with 1/ε∞ of exact exchange (DD-r²SCAN), the middle-range hybrid HISS and plain r²SCAN. Each has its own band edges and its own curves, along the line between the two charges' minima. A small v is a vacancy. HSE06's levels passed their lab check, missing 55 measured ones, mostly in Si, Ge and GaN, by 0.13 eV on average (10% of the gap), while HISS's and r²SCAN's failed it. HSE06's differences within a host missed by 0.14 eV, nearly their own mean size, its only three in oxides were about 0.4 eV too shallow, and no gate oxide or silicon nitride was checked."], "members": [{"member": "Y_Sn in rutile SnO₂", "DD-r²SCAN": 1.19, "HISS": 1.18}, {"member": "Y_Ti in rutile TiO₂", "note": "Its own record has further notes.", "HISS": 0.8}, {"member": "Y_Ti in anatase TiO₂", "note": "Its own record has further notes. The search for starts, in HSE06 or r²SCAN, met a state well under its own lowest Y_Ti(0), at this charge or another, in which the host had rearranged further or another defect had formed. That state wasn't taken as a start.", "DD-r²SCAN": 1.19, "HISS": 1.59}, {"member": "Y_Ge in rutile GeO₂", "HISS": 0.92}, {"member": "Y_La in hexagonal La₂O₃", "note": "Its own record has further notes. The carrier lies on a few of the host's atoms, with much of it far from the defect. So this is probably the host's own polaron, held at most by the defect's charge and strain.", "DD-r²SCAN": 5.48, "HISS": 5.63, "r²SCAN": 4.19}, {"member": "Y_Zr in monoclinic ZrO₂", "note": "Its own record has further notes. The search for starts, in HSE06 or r²SCAN, met a state well under its own lowest Y_Zr(0), at this charge or another, in which the host had rearranged further or another defect had formed. That state wasn't taken as a start.", "DD-r²SCAN": 0.93, "HISS": 1.05}, {"member": "Y_Ge in quartz-type GeO₂", "note": "Its own record has further notes. The search for starts, in HSE06 or r²SCAN, met a state well under its own lowest Y_Ge(0), at this charge or another, in which the host had rearranged further or another defect had formed. That state wasn't taken as a start.", "DD-r²SCAN": 3.15, "HISS": 2.51, "r²SCAN": 0.98}, {"member": "Y_Hf in Hf₀.₅Zr₀.₅O₂ in hafnia's polar orthorhombic form, with Hf and Zr in alternate (001) planes", "note": "Its own record has further notes. The search for starts, in HSE06 or r²SCAN, met a state well under its own lowest Y_Hf(0), at this charge or another, in which the host had rearranged further or another defect had formed. That state wasn't taken as a start.", "DD-r²SCAN": 0.99, "r²SCAN": 0.04}, {"member": "Y_Zr in Hf₀.₅Zr₀.₅O₂ in hafnia's polar orthorhombic form, with Hf and Zr in alternate (001) planes", "note": "Its own record has further notes. The search for starts, in HSE06 or r²SCAN, met a state well under its own lowest Y_Zr(0), at this charge or another, in which the host had rearranged further or another defect had formed. That state wasn't taken as a start.", "DD-r²SCAN": 0.98, "r²SCAN": 0.03}, {"member": "Y_Hf in monoclinic HfO₂", "note": "Its own record has further notes. The search for starts, in HSE06 or r²SCAN, met a state well under its own lowest Y_Hf(0), at this charge or another, in which the host had rearranged further or another defect had formed. That state wasn't taken as a start.", "DD-r²SCAN": 0.97, "HISS": 1.01}, {"member": "Y_Si in β-Si₃N₄", "DD-r²SCAN": 1.2}, {"member": "Y_Hf in polar orthorhombic HfO₂", "note": "Its own record has further notes. The search for starts, in HSE06 or r²SCAN, met a state well under its own lowest Y_Hf(0), at this charge or another, in which the host had rearranged further or another defect had formed. That state wasn't taken as a start.", "HISS": 1.04, "r²SCAN": 0.02}, {"member": "Y_Zr in zircon, ZrSiO₄", "DD-r²SCAN": 0.9, "HISS": 0.73}, {"member": "Y_Hf in hafnon, HfSiO₄", "HISS": 0.75}, {"member": "Y_Si in α-quartz SiO₂", "note": "Its own record has further notes. In Y_Si(0), Y has left its site.", "DD-r²SCAN": 3.43, "HISS": 2.28}]}, {"quantity": "the mean of the two charges' relaxation energies, in eV"}, {"quantity": "the classical barrier to capturing an electron, in eV, where the level is in the gap and the curves give one under 2.5", "methods_and_checks": ["DFT, in supercells of 120 to 224 sites, with the screened hybrid HSE06, r²SCAN with 1/ε∞ of exact exchange (DD-r²SCAN), the middle-range hybrid HISS and plain r²SCAN. Each has its own band edges and its own curves, along the line between the two charges' minima. A small v is a vacancy. These missed their lab check: half of 16 in HSE06 were 0.12 to 2.3 eV where the measured activation energy is under 0.09, so a high one doesn't show that the real capture is slow."], "members": [{"member": "Y_Sn in rutile SnO₂"}, {"member": "Y_Ti in rutile TiO₂", "note": "Its own record has further notes."}, {"member": "Y_Ti in anatase TiO₂", "note": "Its own record has further notes."}, {"member": "Y_Ge in rutile GeO₂"}, {"member": "Y_La in hexagonal La₂O₃", "note": "Its own record has further notes. The carrier lies on a few of the host's atoms, with much of it far from the defect. So this is probably the host's own polaron, held at most by the defect's charge and strain. DD-r²SCAN's, HISS's and r²SCAN's rest on an extended curve.", "DD-r²SCAN": 0.03}, {"member": "Y_Zr in monoclinic ZrO₂", "note": "Its own record has further notes."}, {"member": "Y_Ge in quartz-type GeO₂", "note": "Its own record has further notes."}, {"member": "Y_Hf in Hf₀.₅Zr₀.₅O₂ in hafnia's polar orthorhombic form, with Hf and Zr in alternate (001) planes", "note": "Its own record has further notes. r²SCAN's rests on an extended curve."}, {"member": "Y_Zr in Hf₀.₅Zr₀.₅O₂ in hafnia's polar orthorhombic form, with Hf and Zr in alternate (001) planes", "note": "Its own record has further notes. r²SCAN's rests on an extended curve."}, {"member": "Y_Hf in monoclinic HfO₂", "note": "Its own record has further notes. HSE06's is over 2.5."}, {"member": "Y_Si in β-Si₃N₄", "note": "HSE06's is over 2.5."}, {"member": "Y_Hf in polar orthorhombic HfO₂", "note": "Its own record has further notes."}, {"member": "Y_Zr in zircon, ZrSiO₄"}, {"member": "Y_Hf in hafnon, HfSiO₄", "note": "HSE06's is over 2.5."}, {"member": "Y_Si in α-quartz SiO₂", "note": "Its own record has further notes. In Y_Si(0), Y has left its site. HSE06's is over 2.5."}]}, {"quantity": "the classical barrier to capturing a hole, in eV, where the level is in the gap and the curves give one under 2.5", "methods_and_checks": ["DFT, in supercells of 120 to 224 sites, with the screened hybrid HSE06, r²SCAN with 1/ε∞ of exact exchange (DD-r²SCAN), the middle-range hybrid HISS and plain r²SCAN. Each has its own band edges and its own curves, along the line between the two charges' minima. A small v is a vacancy. These missed their lab check: half of 16 in HSE06 were 0.12 to 2.3 eV where the measured activation energy is under 0.09, so a high one doesn't show that the real capture is slow."], "members": [{"member": "Y_Sn in rutile SnO₂", "note": "HSE06's, DD-r²SCAN's and HISS's rest on an extended curve.", "DD-r²SCAN": 0.0, "HISS": 0.01}, {"member": "Y_Ti in rutile TiO₂", "note": "Its own record has further notes. HSE06's, DD-r²SCAN's and HISS's rest on an extended curve.", "HISS": 0.09}, {"member": "Y_Ti in anatase TiO₂", "note": "Its own record has further notes. HSE06's, DD-r²SCAN's and r²SCAN's rest on an extended curve.", "DD-r²SCAN": 0.01, "HISS": 0.0}, {"member": "Y_Ge in rutile GeO₂", "note": "HSE06's, DD-r²SCAN's and HISS's rest on an extended curve.", "DD-r²SCAN": 0.02, "HISS": 0.05}, {"member": "Y_La in hexagonal La₂O₃", "note": "Its own record has further notes. The carrier lies on a few of the host's atoms, with much of it far from the defect. So this is probably the host's own polaron, held at most by the defect's charge and strain. HSE06's is over 2.5."}, {"member": "Y_Zr in monoclinic ZrO₂", "note": "Its own record has further notes. HSE06's, DD-r²SCAN's and HISS's rest on an extended curve.", "DD-r²SCAN": 0.02, "HISS": 0.02}, {"member": "Y_Ge in quartz-type GeO₂", "note": "Its own record has further notes. HSE06's is 0.1 to 0.4, by where the extension begins. DD-r²SCAN's, HISS's and r²SCAN's rest on an extended curve. In HSE06 the range of the hole's barrier includes an extension from a point at which two orbitals seem to mix, which tends to be too high."}, {"member": "Y_Hf in Hf₀.₅Zr₀.₅O₂ in hafnia's polar orthorhombic form, with Hf and Zr in alternate (001) planes", "note": "Its own record has further notes. HSE06's, DD-r²SCAN's, HISS's and r²SCAN's rest on an extended curve.", "DD-r²SCAN": 0.0, "HISS": 0.01}, {"member": "Y_Zr in Hf₀.₅Zr₀.₅O₂ in hafnia's polar orthorhombic form, with Hf and Zr in alternate (001) planes", "note": "Its own record has further notes. HSE06's, DD-r²SCAN's, HISS's and r²SCAN's rest on an extended curve.", "DD-r²SCAN": 0.0, "HISS": 0.01}, {"member": "Y_Hf in monoclinic HfO₂", "note": "Its own record has further notes. HSE06's, DD-r²SCAN's and HISS's rest on an extended curve.", "DD-r²SCAN": 0.01, "HISS": 0.02}, {"member": "Y_Si in β-Si₃N₄", "note": "HSE06's, DD-r²SCAN's, HISS's and r²SCAN's rest on an extended curve.", "DD-r²SCAN": 0.07, "HISS": 0.01, "r²SCAN": 0.05}, {"member": "Y_Hf in polar orthorhombic HfO₂", "note": "Its own record has further notes. HSE06's, DD-r²SCAN's, HISS's and r²SCAN's rest on an extended curve.", "DD-r²SCAN": 0.0, "HISS": 0.01}, {"member": "Y_Zr in zircon, ZrSiO₄", "note": "HSE06's, DD-r²SCAN's and HISS's rest on an extended curve.", "DD-r²SCAN": 0.04}, {"member": "Y_Hf in hafnon, HfSiO₄", "note": "HSE06's, DD-r²SCAN's and HISS's rest on an extended curve.", "DD-r²SCAN": 0.04}, {"member": "Y_Si in α-quartz SiO₂", "note": "Its own record has further notes. In Y_Si(0), Y has left its site. HSE06's is not found, as the level stops moving. DD-r²SCAN's and HISS's rest on an extended curve. In HSE06 the carrier moves to other atoms on the way to the valence band, and the curves follow it."}]}]}